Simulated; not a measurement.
{"formula": "Na3Np3ZrS8", "space_group": "R-3m", "property": "refractive index and optical absorption", "method": {"name": "r²SCAN by independent particles, moved to HSE06's gap, without excitons, local fields, phonons or spin–orbit coupling", "program": "dft", "known_error": "In our test on PbTe, whose gap spin–orbit coupling nearly closes, this method falsely made it a solar cell of 28% efficiency."}, "notes": ["Spin–orbit coupling, which is left out, splits a partly filled f shell, and may change the gap and this spectrum markedly.", "The onsets share the error of HSE06's gap. We have no test on such magnets, and in our tests on four magnetic dioxides of actinides HSE06 missed the measured gap by 0.3 eV on average.", "The remaining notes are on the crystal's structure and ground state.", "A partly filled 5f shell has several states in r²SCAN, and a calculation can end in one that is up to 0.1 eV per atom above the lowest, with another gap and another ranking of the magnetic orders.", "The ground state's moments on neptunium are the spins alone, without the orbital moments that spin–orbit coupling brings. The real moments on neptunium, and their order, may be quite different, or they may vanish.", "r²SCAN puts the filled 5f levels of neptunium too high and the empty ones too low, so the real gap may be much wider than r²SCAN's.", "With spin–orbit coupling a gap in r²SCAN is usually too narrow, so it needn't be nearer the real one than the gap without.", "r²SCAN can choose the wrong magnetic order, or give one to a crystal that really has none."], "caution": "Some of these results are doubtful; see the notes after them.", "values": {"refractive_index_at_long_wavelengths": 2.64, "electronic_permittivity": 6.98, "refractive_index_at_589_nm": 2.76, "refractive_index_at_589_nm_by_polarisation": {"across c": 3.0, "along c": 2.31}, "birefringence_at_long_wavelengths": 0.65, "birefringence_at_589_nm": 0.688, "abbe_number": null, "onset_of_direct_absorption_at_1_per_μm_eV": 1.29, "onset_above_band_gap_eV": 0.28, "onset_of_direct_absorption_at_10_per_μm_eV": 1.61, "direct_absorption_at_589_nm_per_μm": 18, "efficiency_of_an_ideal_solar_cell_0.5_μm_thick_by_direct_absorption_percent": 27.2}, "structure": {"cell": {"a": 8.058, "c": 19.859}, "sites": [["Na", "9d", 0.5, 0, 0.5], ["Np", "9e", 0.5, 0, 0], ["Zr", "3a", 0, 0, 0], ["S", "6c", 0, 0, 0.2556], ["S", "18h", 0.155, 0.845, 0.0731]], "relaxed_in": "r²SCAN", "starting_structure": "a calculated one from the Alexandria database"}, "ground_state": {"method": "r²SCAN", "program": "dft", "energy_above_hull_meV_per_atom": 13, "magnetic_order": "ferromagnetic", "kind_of_order_is_decided_in_this_method": false}, "notes_on_the_results": {"notes": ["Spin–orbit coupling takes much of r²SCAN's gap, so this spectrum, which lacks it, may be far from the real one.", "Every transition is moved up by 0.72 eV, which makes the least direct gap 1.02 eV, as in HSE06. That is also its band gap.", "The transition across r²SCAN's least direct gap, at Γ, is weak: its Kane energy 2|p|²/m is 0.13 eV, as a mean over polarisations (0.19 across c and 0.00 along c). That is summed over the 2 transitions within about 0.03 eV of the lowest. The first transition at that point whose mean Kane energy is 1 eV or more lies 1.14 eV higher.", "Some polarisation reaches 1 per μm at 1.15 eV, and at 1.95 eV all of them do, a spread of 0.79 eV. By axis, it is first reached at 1.15 eV across c and 1.95 eV along c.", "Up to 8 eV, the mean ε₂, smoothed by 0.1 eV, has peaks of 5.8 at 2.3 eV, 5.4 at 4.1 eV, 4.9 at 5.3 eV and 5.3 at 6.5 eV.", "Light of 589 nm lies above the direct gap, so the index there is the real part of a complex one, which we haven't tested and which can change fast with the wavelength. The mean index doesn't rise from 656 nm to 486, where it is 3.03 and 1.97, so it has no Abbe number.", "Sunlight (AM1.5G) offers 47.2 mA/cm² above the band gap of 1.02 eV, of which a film 500 nm thick on a mirror, with no reflection at its front, absorbs 40.7. With only the radiative loss of a perfect absorber with that gap, a film's efficiency would be 27.2%. That is as uncertain as the absorption near the edge.", "The shift exceeds the gap that it corrects, so the strength of the absorption near the edge is uncertain. Where that absorption is strong, the index is uncertain too, even at long wavelengths. In a magnet one shift for all transitions is crude, and those within an ion's own shell, which colour many such crystals, are missing. With Np, spin–orbit coupling could lower the edge by anything from almost nothing to about 1.2 eV, and no value from this spectrum is corrected for that. If p, d or f levels of Np form a band edge, spin–orbit coupling mixes them, which can brighten a weak or forbidden transition, though not one that parity forbids, and can shrink the spread between polarisations. r²SCAN misplaces the f levels of Np, so the transitions from or to them are unreliable.", "The remaining notes are on the crystal's structure and ground state.", "The magnetic order is undecided, since the lowest states are too close to rank with confidence.", "The gap depends on the order: in r²SCAN and on the same k-points, another state, with opposed spins and no net moment, has a gap that is 0.09 eV wider."]}, "run_times": {"this_property": ["HSE06 single point with band energies, 2 runs (15 atoms, 3×3×3 k-mesh, bands at 3 k-points, spin-polarised): 4.3 to 7.3 min each on 16 vCPUs.", "PBEsol+U single point, 2 runs (15 atoms, 2×2×2 k-mesh, spin-polarised): 20 to 90 s each on 4 vCPUs.", "PBEsol+U search for the lowest filling of the orbitals (15 atoms, 2×2×2 k-mesh, spin-polarised, light settings): 24 s on 4 vCPUs (AMD EPYC).", "r²SCAN single point with independent-particle optics, 2 runs (15 atoms, 128 k-points, spin-polarised): 30 s (1 k-point for the optics, 61 empty bands) and 11 min (109 empty bands, k·p interpolation between the k-points) on 16 vCPUs (AMD EPYC).", "Together these used 6.2 vCPU-hours."]}}